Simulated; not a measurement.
{"defect": "one of the stack's own Si–Si bonds", "place": "0.5 Å into the Si₀.₅Ge₀.₅ from interface 1, relaxed Si₀.₅Ge₀.₅(001) under SiO₂", "stack": "SiO₂ on relaxed Si₀.₅Ge₀.₅(001)", "series": ["the bonds between two cations or two anions in one stack, in a stack of SiO₂ on relaxed Si₀.₅Ge₀.₅(001)", "one of the bonds at site 101 in a stack of SiO₂ on relaxed Si₀.₅Ge₀.₅(001), and in stacks of the same bonding, by the channel's share of Ge"], "model": "The clean cell has 212 atoms and is 11.1 × 11.1 Å in the plane. It repeats 18 Å of Si₀.₅Ge₀.₅ and 12 Å of amorphous SiO₂, with no vacuum. In the plane the Si₀.₅Ge₀.₅ has r²SCAN's lattice constant (a = 5.550 Å). The alloy is ordered, but its atoms that bond to the film's anions are all Si, and those that bear H are Ge. Its band edges are those of a 16-atom cell, which in r²SCAN lay within 0.06 eV (about 10% of the gap) of the mean of six random 64-atom ones. The film is one small, fully bonded network of about 2.2 g/cm³, which stands in for the glass. The channel's atoms with one, two and three bonds to O number 5, 2 and 1 at interface 1, and 4, 3 and 2 at interface 2. The cell is one of 48 networks that were annealed by switching bonds under a model of springs, with four H atoms on chosen sorts of site. The learned potential PET-MAD relaxed the lowest, and r²SCAN chose among eight for a low energy, a clean gap, a small field in the channel and a usual density. The cell was aged until 47 anneals and pushes with PET-MAD proposed nothing that r²SCAN put 0.01 eV lower. r²SCAN then relaxed its atoms and its period. A real interface has many local structures, and this is only one.", "method": "Plane-wave PAW DFT in our DFT code, with waves that fade out about a cutoff of 510 eV and end at 561, the one k-point (¼, ¼, ¼) and 0.01 eV of Gaussian smearing. The meta-GGA r²SCAN and the screened hybrid HSE06 each relaxed all the atoms, at a fixed lattice. The learned potential PET-MAD, which knows no charge, relaxed 44 starts near this site and proposed 10 forms. Rough neutral single points, and then the relaxed states' orbitals, suggested which charges could be stable with the Fermi level between about -1.6 and 2.5 eV on HSE06's scale below. No charge past ±4 was tried, nor past ±2 in a cell that differs from the clean one only by an O atom or an added H. r²SCAN relaxed the likeliest forms, and some that were built by rule, with the charge +2, +1 or 0. In each charge that it held, it also relaxed any new form among the lowest two that another learned potential found from those forms and 32 or more distortions. That search had two rounds, whose starts and forms are counted together, repeats included. The second had more and other distortions, and handed up to twice as many forms to r²SCAN. HSE06 relaxed the lowest of them and further starts, with the charge 0. Each charge's lowest state was then solved again, in every functional, with a free spin and a search for lower electronic states. A charge counts only if it stays at the defect. Its periodic images are removed by this study's own solution of Komsa and Pasquarello's model, with a Gaussian charge and a fitted dipole between layers of calculated permittivity, lined up at the far atoms. As a check, HSE06 relaxed each state again in a cell of twice the area, without that search. A layer's band edges are calculated apart, in the same functional on a k-mesh, and lined up by the potential at its inner atoms. They are the bulk material's, and lack a thin layer's confinement, though a monolayer's are those of the lone sheet. A crystal's have r²SCAN's shift from spin–orbit coupling, which nothing else has, and a glass's lie in the tails of its bands. No energy has vibrations or temperature.", "known_errors": "Against 10 measured levels of dangling bonds at Si and SiC under SiO₂, HSE06 was 0.58 eV off on average (28% of the gap). That failed our check, as it did no better between like cases than predicting no change. On Si its +1/0 levels were on average 0.31 eV too low (28%), and its 0/−1 levels 0.13 eV too high (12%). On SiC those of a C adatom over a second-layer C, which may not be the measured centre, were 2.01 eV too high (62%). Against 46 measured levels of main-group defects in bulk crystals, placed in the middle of such stacks' channels, HSE06 gave a value for 43, and was 0.13 eV off on average (7% of the gap). That missed our marks, but beat predicting no change between like cases. Against 24 measured levels of transition metals placed likewise, HSE06 was 0.18 eV off on average (13% of the gap). That passed our check. Against 9 measured levels in insulators, which are less surely assigned, HSE06 gave a value for 7, and was 0.54 eV off on average (8% of the insulator's calculated gap), mostly too low. That missed our marks, but beat predicting no change between like cases. Against 36 measured valence offsets at insulators, HSE06 was 0.73 eV off on average (36% of their size), mostly too low. That missed our marks, but beat predicting no change between like cases. HSE06's isotropic hyperfine couplings were a median of 22% from 9 measured ones. That missed our marks, but beat predicting no change between like cases. This stack's HSE06 barrier for electrons from Si₀.₅Ge₀.₅ into amorphous SiO₂, as a mean over its interfaces, is 0.82 eV (27%) under one laboratory's measurement. A 4×4 k-mesh moved r²SCAN's formation energies of seven defects by up to 0.03 eV (about 1%) in a stack on Si that is 12 Å wide, and a Si vacancy's by 0.18 eV (about 5%) in one of 11 Å. The search for forms had one round unless the method says two, and it can miss a lower one, above all in a glass. After one round, a harder search put some charge over 0.1 eV lower in r²SCAN in 18 of 70 random defects, by 0.55 eV on average (19% of those formation energies) and up to 1.3. After two, a third round did so in 8 of 50 others, by 0.47 eV on average (23% of those formation energies) and up to 1.0. A state with fewer than two unpaired electrons had our DFT code's light search for lower electronic states, and its standard one lowered none of 180 such states. In 139 defects, VASP's r²SCAN levels on the same structures differed by 0.02 eV on average (0.8% of the first layer's HSE06 gap).", "notes": ["The clean stack has this site as it stands, so the formation energies are only those of charging or reshaping it.", "Other charges were tried only in r²SCAN, which gave none that HSE06 took up. This cell can't show a shallow level."], "conventions": "Edges, levels and orbitals count from each functional's own valence edge of Si₀.₅Ge₀.₅, where that layer comes nearest to the defect. A formation energy has the Fermi level there. Atoms keep their numbers in the clean stack. The near atoms' places count from the defect's centre, with z across the layers. Each is at its periodic image nearest that, so a bond may cross the cell's edge. An IAO charge is an atom's charge in our DFT code's intrinsic atomic orbitals.", "the_site_in_the_clean_stack_in_HSE06": {"atoms": [{"atom": "Si101", "bonds_angstrom": ["O 1.658", "Si 2.324", "Si 2.325", "Ge 2.418"], "bond_angles_degrees": [98.9, 101.0, 110.2, 112.8, 113.3, 121.2], "iao_charge": 0.53}, {"atom": "Si128", "bonds_angstrom": ["O 1.620", "O 1.641", "Si 2.325", "Si 2.367"], "bond_angles_degrees": [101.2, 105.8, 108.2, 109.3, 115.4, 116.1], "iao_charge": 0.97}]}, "band_edges_eV": {"HSE06": {"Si₀.₅Ge₀.₅": {"valence": 0.0, "conduction": 0.93}, "amorphous SiO₂": {"valence": -4.28, "conduction": 3.2}}, "HISS": {"Si₀.₅Ge₀.₅": {"valence": 0.0, "conduction": 1.18}, "amorphous SiO₂": {"valence": -4.83, "conduction": 3.71}}, "TASK": {"Si₀.₅Ge₀.₅": {"valence": 0.0, "conduction": 0.9}, "amorphous SiO₂": {"valence": -4.03, "conduction": 4.47}}, "r²SCAN": {"Si₀.₅Ge₀.₅": {"valence": 0.0, "conduction": 0.6}, "amorphous SiO₂": {"valence": -3.65, "conduction": 2.71}}, "G₀W₀ from HSE06, in the bulk crystal, on HSE06's scale, with no like correction to the defect's levels": {"known_error": "G₀W₀'s edges aren't shown to be better than the hybrids'. It has no vertex terms or vibrations, its gap of Si is 1.41 eV, or 26% over the 1.12 measured at room temperature, and a start from r²SCAN made seven crystals' gaps 6 to 15% narrower.", "Si₀.₅Ge₀.₅": {"valence": -0.55, "conduction": 0.62}}}, "lowest held charges as the Fermi level rises through the gap of Si₀.₅Ge₀.₅": {"HSE06": ["0"], "HISS": ["0"], "TASK": ["0"], "r²SCAN": ["0"]}, "charge_states": [{"charge": "0", "formation_energy_eV": {"HSE06": 0.0, "HISS": 0.0, "r²SCAN": 0.0}, "in_HSE06": {"net_spin_moment_mu_B": 0, "atoms": [{"atom": "Si101", "bonds_angstrom": {"O212": 1.658, "Si94": 2.325, "Si128": 2.325, "Ge93": 2.418}, "bond_angles_degrees": [98.9, 101.0, 110.2, 112.8, 113.2, 121.2], "iao_charge": 0.53, "iao_charge_in_the_clean_stack": 0.53}, {"atom": "Si128", "bonds_angstrom": {"O179": 1.62, "O183": 1.641, "Si101": 2.325, "Si98": 2.367}, "bond_angles_degrees": [101.2, 105.9, 108.2, 109.4, 115.4, 116.0], "iao_charge": 0.97, "iao_charge_in_the_clean_stack": 0.97}], "distances_across_the_defect_angstrom": {"Si101–Si128": 2.32}, "largest_move_of_a_host_atom_angstrom": {"within 5 Å": 0.01, "beyond": 0.01}, "included_correction_for_periodic_images_eV": 0.0, "near_atoms_angstrom": {"Si101": [0.82, -0.53, -0.62], "Si128": [-0.82, 0.53, 0.62], "O179": [-0.17, 1.01, 2.02], "O183": [-1.99, -0.55, 1.02], "O212": [2.04, -1.16, 0.31], "Ge93": [-0.59, -1.96, -1.97], "Si94": [2.02, 0.93, -1.98], "Si98": [-2.09, 2.16, -0.55], "Si141": [2.6, -2.2, 1.42], "Si119": [0.35, 2.11, 3.07], "O151": [1.28, -2.89, 2.06], "Si117": [-3.42, -0.55, 1.77], "Si90": [-3.48, 0.77, -1.89], "Ge102": [3.52, 2.05, -0.46], "O189": [-3.03, 2.97, 0.57], "O155": [-4.08, 0.91, 1.84], "O193": [-0.76, 3.27, 3.15], "O165": [-3.15, -1.07, 3.26], "Ge86": [3.4, -0.52, -3.31]}}, "change of HSE06's formation energy in a cell of twice the area, eV": 0.0}], "charges_tried_and_not_held": {"r²SCAN": {"+2": "a hole lay in the stack's own filled states, wholly or in part", "+1": "a hole lay in the stack's own filled states, wholly or in part"}}, "run_times": ["r²SCAN relaxation in our DFT code, 7 runs (212 atoms): 49 to 184 s each on 16 vCPUs (AMD EPYC, AMD EPYC 9755, Intel Xeon).", "search of the defect's forms with the learned potential PET-MAD, 2 runs (212 atoms): 234 to 360 s each on 16 vCPUs (AMD EPYC).", "r²SCAN single point with a search for lower states in our DFT code, 2 runs (212 atoms): 140 to 142 s each on 16 vCPUs (AMD EPYC).", "r²SCAN rough single points on the proposed forms in our DFT code, 4 runs (212 atoms): 32 to 153 s each on 16 vCPUs (AMD EPYC, AMD EPYC 9755, Intel Xeon 6975P-C).", "relaxations with a learned potential, and not DFT, 2 runs (212 atoms): 6 to 11 s each on one shared H100.", "HSE06 relaxation in our DFT code, 2 runs (212 atoms): 328 to 384 s each on 16 vCPUs (AMD EPYC).", "HSE06 single point with a search for lower states in our DFT code (212 atoms): 36 s on one H100.", "HSE06 single point with a search for lower states in our DFT code (212 atoms): 495 s on 32 vCPUs (AMD EPYC).", "HISS single point with a search for lower states in our DFT code (212 atoms): 658 s on 32 vCPUs (AMD EPYC).", "HISS single point with a search for lower states in our DFT code (212 atoms): 56 s on one H200.", "TASK single point with a search for lower states in our DFT code, 2 runs (212 atoms): 108 to 369 s each on 16 vCPUs (AMD EPYC, Intel Xeon).", "HSE06 relaxation in our DFT code (424 atoms): 531 s on 60 vCPUs (AMD EPYC).", "HSE06 relaxation in our DFT code (424 atoms): 25 s on one H100."]}